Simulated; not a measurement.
{"formula": "GaAl2As3", "space_group": "Cc", "property": "Pockels effect", "method": {"name": "r²SCAN perturbation theory for χ⁽²⁾, the Raman tensors, the Born charges and the vibrations at Γ, in a clamped cell at 0 K and at low optical frequency", "program": "The DFT code, with our own scripts for combining those by Veithen, Gonze and Ghosez's formula", "known_error": "In our tests on ten bulk crystals with gaps over 1.5 eV in r²SCAN, a main entry was typically 16% from the measured one and 0.6 to 1.3 times it, but three or four times off against films of AlN and GaN, and other entries were rougher."}, "notes": ["r is in Voigt's notation, with x along a, y along b and z normal to both. Symmetry gives the entries that aren't listed, and all change sign in the inverted crystal.", "Each largest value is over all polarisations of the light and directions of the field. The field's sense, which isn't given, is the one that makes r positive, and its parts' signs follow that.", "A field E changes the refractive index n by −n³rE/2.", "The electrons' and the ions' parts are given for the six largest entries only.", "The remaining notes are on the crystal's structure and ground state.", "The gap in r²SCAN is typically 20 to 30% too narrow, by our tests."], "values": {"largest_r_pm_per_V": 1.73, "largest_n3r_pm_per_V": 47.9, "largest_n3r_over_the_permittivity_along_the_field_pm_per_V": 4.29, "of_the_largest_r": {"light_polarised": "along z", "field": "at θ = 1° from z and φ = 180° from x", "electrons_part_pm_per_V": 2.47, "ions_part_pm_per_V": -0.74, "clamped_permittivity_along_the_field": 11.2, "vibrations_that_give_most": [{"frequency_cm-1": 357, "part_pm_per_V": -0.41, "kinetic_energy": "76% on Al and 24% on As"}, {"frequency_cm-1": 252, "part_pm_per_V": -0.25, "kinetic_energy": "56% on As and 44% on Ga"}]}, "r_pm_per_V": {"r33": 1.73, "r21": 1.17, "r62": 1.17, "r11": -1.16, "r42": -0.82, "r51": -0.82, "r23": -0.81, "r13": -0.79, "r31": -0.01, "r53": 0.01}, "electrons_parts_pm_per_V": {"r33": 2.47, "r21": 1.69, "r62": 1.69, "r11": -1.69, "r42": -1.19, "r51": -1.19}, "ions_parts_pm_per_V": {"r33": -0.74, "r21": -0.52, "r62": -0.52, "r11": 0.53, "r42": 0.37, "r51": 0.37}, "refractive_indices_for_light_polarised": {"along b": 3.024, "at θ = 74° from z and φ = 180° from x": 3.024, "at θ = 16° from z and φ = 0° from x": 3.026}}, "structure": {"cell": {"a": 6.948, "b": 12.043, "c": 6.948, "beta": 109.41}, "sites": [["Ga", "4a", 0, 0.0831, 0], ["Al", "4a", 0.0001, 0.2499, 0.4999], ["Al", "4a", 0.4993, 0.0834, 0.4999], ["As", "4a", 0.3745, 0.4166, 0.1248], ["As", "4a", 0.3749, 0.2501, 0.6251], ["As", "4a", 0.3752, 0.0834, 0.125]], "relaxed_in": "r²SCAN", "starting_structure": "a calculated one from the Alexandria database"}, "ground_state": {"method": "r²SCAN", "program": "dft", "energy_above_hull_meV_per_atom": 3, "magnetic_order": "none"}, "notes_on_the_results": {"notes": ["The electrons' response keeps r²SCAN's own gap, which is about 1.8 eV on its k-mesh, though a mesh can miss the band edges. The cell is clamped, as above its acoustic resonances, so the part that a piezoelectric strain adds is left out.", "The product n³r is largest for about the same light and field as r.", "The ratio of n³r to the clamped permittivity along the field is largest for about the same light and field as r."]}, "run_times": {"this_property": ["r²SCAN DFPT Raman tensors and χ⁽²⁾ with their ground state (12 atoms, 4×4×4 k-mesh, 6×6×6 k-mesh for the density and further k-points of its own for the field's response): 8.3 min on 16 vCPUs (AMD EPYC).", "r²SCAN DFPT Γ-point phonons, permittivity and Born charges with their ground state (12 atoms, 4×4×4 k-mesh, 6×6×6 k-mesh for the density and further k-points of its own for the field's response): 83 s on 16 vCPUs (AMD EPYC).", "Together these used 2.6 vCPU-hours."]}}